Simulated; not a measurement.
{"material": "amorphous SiO₂/largely crystalline HfO₂ with an oxide layer of 75% Th and 25% Al", "family": "dipole layers between amorphous silica and largely crystalline hafnia", "design": {"dopant": "Th", "codopant": "Al", "share": 25}, "added_cations_1e14_per_cm2": {"Al": 1.81, "Th": 5.44}, "method": "Learned potentials made this structure. NEP89 quenched the two films, and PET-MAD relaxed them, and then, with every mass set to 25 u, melted the middle of the stack at 5000 K, held it at 3200 K for 4.5 ps, cooled it to 1400 K in 9 ps and then to 100 K, and relaxed it. r²SCAN at 500 eV (PAW, Γ point, dipole correction) then relaxed it for up to 12 steps, towards 0.12 eV/Å. Atoms tagged 0 stayed where the potentials put them, and those tagged 2 moved as one body. The undoped stacks' and crystalline oxides' values were calculated beforehand in the DFT code, with the same PAW files. A threshold shift is the vacuum step of a blank, which is the same stack with a layer of HfO₂, less this stack's.", "check_against_measurements": "This method missed its check: for six elements, differences between mean shifts were 0.32 V off, where 0.25 was allowed and predicting no change gives 0.44. That supports a large change's direction, and not its size. The other quantities are unchecked. Measured with Al alone, in other stacks: +40 mV for each 10¹⁴/cm² (Suarez-Segovia et al., IEEE Electron Device Letters), and +0.12 V for 0.56 nm of its oxide (Zheng et al., IEEE Transactions on Electron Devices, 2022). No measured shift was compared for Th.", "limits": "There is no silicon channel, gate metal or fixed charge, and the layer was put at the interface by hand. The potentials have no explicit long-range electrostatics. PET-MAD's energies favour large dipoles more than r²SCAN's do, so it probably exaggerates differences between layers. The slab's free faces can set its gap. The melt's height is fixed by an assumed volume for each oxide, which the added thickness mostly repeats.", "note": "This is one small glass. Its step scatters from glass to glass by 0.6 to 1.2 V, depending on the layer, so only the mean of many is a prediction. A state's shares are as the DFT code divides it among the atoms, and another division would give other shares.", "zero_of_the_shifts": "The blank only adds HfO₂ to HfO₂, which should shift nothing, yet its vacuum step lies 0.26 ± 0.05 V from that of the stack with no layer, for an unknown cause. So the zero of these shifts is unsure by about that much, and those from the blank were mostly more negative than the measured ones. This layer's mean shift is negative from the blank and positive from the stack with no layer, so the calculation doesn't show which way it moves a threshold.", "threshold_shift_of_all_cells_V": {"mean": -0.252, "standard_error": 0.064, "cells": 127, "mean_from_the_stack_with_no_layer": 0.019}, "r2SCAN": {"vacuum_step_hafnia_less_silica_eV": -2.288, "slab_gap_eV": 4.173, "highest_filled_state_shares": {"O": 0.93, "Si": 0.01, "Hf": 0.01, "Th": 0.05, "Al": 0.0}, "lowest_empty_state_shares": {"O": 0.4, "Si": 0.0, "Hf": 0.59, "Th": 0.01, "Al": 0.0}, "threshold_shift_V": 0.511, "largest_force_left_eV_per_angstrom": 0.083, "dopants": {"Al": {"effective_coordination_number": 4.2, "oxygen_bond_angstrom": 1.819, "share_of_its_oxygens_on_Si": 0.62, "share_of_its_oxygens_on_Hf": 0.38}, "Th": {"effective_coordination_number": 5.09, "oxygen_bond_angstrom": 2.314, "share_of_its_oxygens_on_Si": 0.56, "share_of_its_oxygens_on_Hf": 0.52}}, "Si_O_Si_bridges": 36, "oxygens_on_one_Si": 24, "O_O_bonds": 0}, "structure_from_the_learned_potentials": {"cell_angstrom": [10.5, 10.5, 30.0], "elements": "O O Si O Si Si Si O O O O Si O O O O O O O Si O Si O Si O Si Si O O Si O Si O O O O O Si O O Si O Si Si O O Si O O O O Si Si O O O Si O Si O O O O O O O O Si O Si Si O O O O O Hf O O Hf Hf Hf O O Hf O O O O O Hf O O Hf Hf Hf Hf O O O O O Hf O Hf O O O Hf O O O O O O O Hf Hf Hf Hf Hf O Hf Hf O O O O O O Hf O O Hf O O O Hf O O Hf O O O O O O Th Al O O O Th O O Th O O O Th O O Th Al O O Th", "tags": "10101110010010010110101010010010010000111011101000000100111001110110001011212111111121122221121212111121122121122222111111212111111121111221111111111111111111111111111", "positions_angstrom": [[3.4, 1.281, 10.106], [4.858, 1.587, 7.733], [5.032, 6.911, 9.625], [4.294, 5.002, 6.812], [9.536, 0.19, 14.098], [3.288, 0.113, 11.264], [2.069, 10.399, 13.962], [9.667, 4.363, 6.216], [8.791, 8.791, 8.359], [2.544, 0.701, 12.601], [9.619, 6.216, 7.879], [8.195, 3.984, 6.837], [4.193, 6.028, 10.722], [8.882, 0.385, 5.265], [7.023, 5.058, 6.481], [9.005, 5.129, 10.612], [2.601, 3.229, 6.0], [4.828, 10.384, 11.731], [9.017, 2.628, 10.848], [2.325, 1.642, 6.101], [0.928, 5.699, 14.175], [7.65, 1.052, 6.11], [2.72, 9.165, 10.881], [9.894, 7.629, 8.616], [5.724, 2.109, 13.15], [5.708, 5.776, 7.068], [1.197, 8.036, 6.34], [6.768, 5.889, 12.222], [0.794, 8.129, 7.937], [0.125, 5.529, 6.786], [5.923, 7.975, 10.443], [8.999, 10.402, 8.365], [2.305, 1.253, 7.704], [1.863, 3.524, 15.405], [0.942, 1.291, 5.358], [7.701, 0.554, 7.662], [5.988, 5.991, 8.656], [3.509, 1.893, 8.611], [7.118, 0.818, 11.18], [8.747, 4.725, 14.88], [2.233, 4.765, 14.405], [0.524, 9.231, 5.487], [9.92, 6.125, 17.374], [6.032, 0.721, 12.369], [0.977, 6.0, 11.414], [8.339, 3.732, 8.434], [9.916, 6.276, 11.273], [3.242, 3.494, 8.62], [4.696, 9.592, 7.177], [5.389, 7.23, 6.407], [7.774, 2.646, 6.058], [4.857, 0.524, 6.475], [4.173, 8.086, 7.084], [6.671, 3.719, 10.525], [3.883, 7.493, 8.578], [3.593, 0.827, 5.492], [8.21, 3.832, 10.069], [2.027, 8.818, 13.651], [7.228, 4.55, 15.484], [1.544, 5.079, 7.446], [6.196, 0.616, 5.577], [9.296, 0.431, 12.499], [0.602, 0.519, 14.337], [9.821, 7.539, 10.236], [0.556, 6.672, 5.719], [9.316, 0.282, 9.883], [9.3, 6.778, 12.743], [10.387, 0.167, 5.845], [2.803, 8.039, 6.224], [2.924, 4.26, 7.215], [8.717, 1.078, 11.136], [10.269, 0.291, 7.455], [5.066, 2.822, 21.278], [8.551, 0.826, 21.882], [6.084, 4.566, 22.912], [0.492, 1.278, 20.408], [1.809, 6.312, 23.888], [5.038, 6.323, 21.453], [6.683, 4.411, 19.312], [1.57, 6.35, 20.113], [2.781, 4.763, 17.252], [2.85, 0.867, 17.155], [0.893, 1.298, 17.02], [8.482, 8.096, 21.928], [9.494, 1.063, 23.666], [4.685, 4.841, 17.854], [2.994, 0.25, 15.283], [6.082, 1.065, 22.919], [8.28, 2.813, 24.013], [3.139, 8.064, 23.85], [6.972, 6.318, 22.293], [3.171, 1.232, 20.054], [2.987, 8.113, 20.197], [1.809, 9.809, 23.892], [4.068, 8.07, 21.999], [6.973, 2.814, 22.294], [1.774, 2.856, 20.099], [8.278, 6.308, 24.009], [7.795, 6.422, 20.192], [9.932, 9.848, 19.245], [8.77, 1.37, 14.967], [7.877, 7.975, 17.914], [9.496, 4.564, 23.653], [3.101, 4.699, 13.052], [6.576, 6.187, 18.403], [3.135, 1.062, 23.839], [0.058, 2.806, 22.95], [4.697, 7.27, 13.301], [6.972, 9.816, 22.297], [8.473, 4.603, 21.898], [2.542, 6.316, 22.016], [8.278, 9.81, 24.019], [0.057, 6.311, 22.953], [0.056, 9.809, 22.962], [6.082, 8.065, 22.92], [0.769, 4.559, 24.726], [4.048, 4.605, 21.998], [4.028, 1.033, 21.97], [6.496, 9.598, 18.338], [8.773, 4.308, 19.811], [3.63, 8.269, 18.21], [0.377, 4.58, 20.16], [9.494, 8.064, 23.662], [9.062, 8.114, 19.904], [3.137, 4.565, 23.838], [4.58, 10.132, 17.981], [3.002, 4.598, 20.198], [2.506, 9.917, 21.989], [7.773, 2.644, 20.492], [2.11, 9.705, 18.253], [5.173, 6.602, 15.106], [5.018, 9.817, 21.441], [0.769, 1.064, 24.735], [8.882, 1.03, 19.791], [2.455, 6.489, 18.264], [0.497, 8.062, 20.745], [9.466, 2.683, 18.627], [1.808, 2.811, 23.886], [0.768, 8.058, 24.734], [7.524, 9.657, 20.17], [1.374, 9.87, 20.144], [2.586, 2.82, 22.021], [0.551, 4.998, 17.055], [7.037, 1.083, 18.5], [6.58, 10.25, 13.563], [5.965, 4.626, 14.447], [4.466, 7.75, 16.491], [5.285, 4.369, 12.102], [8.13, 8.384, 15.871], [7.291, 3.148, 16.305], [6.991, 7.578, 14.724], [7.081, 9.81, 16.399], [6.914, 7.963, 12.437], [9.529, 7.0, 16.001], [5.475, 7.804, 18.998], [5.322, 2.772, 18.77], [2.605, 2.911, 18.17], [10.379, 6.965, 18.686], [9.1, 9.243, 14.626], [6.384, 1.218, 15.409], [8.656, 5.254, 17.934], [4.663, 1.946, 16.757], [10.147, 2.805, 16.336], [9.751, 6.128, 14.349], [3.276, 5.572, 15.449], [6.706, 5.786, 16.436], [2.617, 7.282, 12.112]]}, "structure_after_r2SCAN": {"cell_angstrom": [10.5, 10.5, 30.0], "elements": "O O Si O Si Si Si O O O O Si O O O O O O O Si O Si O Si O Si Si O O Si O Si O O O O O Si O O Si O Si Si O O Si O O O O Si Si O O O Si O Si O O O O O O O O Si O Si Si O O O O O Hf O O Hf Hf Hf O O Hf O O O O O Hf O O Hf Hf Hf Hf O O O O O Hf O Hf O O O Hf O O O O O O O Hf Hf Hf Hf Hf O Hf Hf O O O O O O Hf O O Hf O O O Hf O O Hf O O O O O O Th Al O O O Th O O Th O O O Th O O Th Al O O Th", "tags": "10101110010010010110101010010010010000111011101000000100111001110110001011212111111121122221121212111121122121122222111111212111111121111221111111111111111111111111111", "positions_angstrom": [[3.425, 1.318, 10.107], [4.858, 1.587, 7.733], [5.058, 6.954, 9.6], [4.294, 5.002, 6.812], [9.701, 0.358, 14.066], [3.374, 0.157, 11.252], [2.195, 10.521, 13.959], [9.667, 4.363, 6.216], [8.791, 8.791, 8.359], [2.695, 0.789, 12.597], [9.619, 6.216, 7.879], [8.195, 3.984, 6.837], [4.264, 6.099, 10.743], [8.882, 0.385, 5.265], [7.023, 5.058, 6.481], [9.116, 5.129, 10.606], [2.601, 3.229, 6.0], [4.939, 10.442, 11.645], [9.157, 2.649, 10.801], [2.325, 1.642, 6.101], [1.064, 5.767, 14.112], [7.65, 1.052, 6.11], [2.78, 9.221, 10.89], [9.894, 7.629, 8.616], [5.821, 2.175, 13.047], [5.708, 5.776, 7.068], [1.197, 8.036, 6.34], [6.855, 6.004, 12.131], [0.794, 8.129, 7.937], [0.125, 5.529, 6.786], [5.959, 8.062, 10.337], [8.999, 10.402, 8.365], [2.305, 1.253, 7.704], [2.089, 3.635, 15.35], [0.942, 1.291, 5.358], [7.701, 0.554, 7.662], [5.988, 5.991, 8.656], [3.509, 1.893, 8.611], [7.251, 0.842, 11.126], [8.898, 4.791, 14.829], [2.4, 4.884, 14.348], [0.524, 9.231, 5.487], [10.134, 6.312, 17.248], [6.138, 0.777, 12.283], [1.088, 6.074, 11.336], [8.339, 3.732, 8.434], [10.018, 6.294, 11.242], [3.242, 3.494, 8.62], [4.696, 9.592, 7.177], [5.389, 7.23, 6.407], [7.774, 2.646, 6.058], [4.857, 0.524, 6.475], [4.173, 8.086, 7.084], [6.783, 3.712, 10.538], [3.883, 7.493, 8.578], [3.593, 0.827, 5.492], [8.308, 3.843, 10.056], [2.082, 8.944, 13.679], [7.378, 4.679, 15.446], [1.544, 5.079, 7.446], [6.196, 0.616, 5.577], [9.458, 0.512, 12.464], [0.758, 0.752, 14.318], [9.81, 7.56, 10.232], [0.556, 6.672, 5.719], [9.398, 0.257, 9.871], [9.419, 6.82, 12.702], [10.387, 0.167, 5.845], [2.803, 8.039, 6.224], [2.924, 4.26, 7.215], [8.849, 1.112, 11.098], [10.269, 0.291, 7.455], [5.239, 3.045, 21.082], [8.731, 1.114, 21.714], [6.275, 4.807, 22.73], [0.638, 1.528, 20.288], [2.0, 6.553, 23.707], [5.23, 6.556, 21.283], [6.885, 4.743, 19.239], [1.755, 6.604, 19.952], [3.0, 4.974, 17.177], [3.044, 1.084, 17.08], [1.083, 1.458, 16.986], [8.684, 8.365, 21.763], [9.685, 1.304, 23.485], [4.918, 5.039, 17.706], [3.164, 0.382, 15.238], [6.274, 1.306, 22.737], [8.471, 3.054, 23.832], [3.33, 8.305, 23.668], [7.163, 6.559, 22.112], [3.225, 1.359, 19.91], [3.195, 8.338, 20.042], [2.001, 10.05, 23.71], [4.264, 8.311, 21.824], [7.164, 3.055, 22.112], [1.927, 3.1, 19.939], [8.469, 6.548, 23.827], [8.004, 6.711, 20.064], [10.141, 10.094, 19.082], [8.894, 1.548, 14.885], [8.074, 8.197, 17.752], [9.687, 4.805, 23.472], [3.237, 4.787, 12.99], [6.77, 6.47, 18.267], [3.326, 1.302, 23.658], [0.249, 3.046, 22.769], [4.832, 7.469, 13.23], [7.164, 10.056, 22.115], [8.651, 4.799, 21.722], [2.743, 6.556, 21.851], [8.469, 10.05, 23.838], [0.248, 6.552, 22.771], [0.248, 10.05, 22.78], [6.273, 8.306, 22.739], [0.96, 4.8, 24.545], [4.232, 4.842, 21.806], [4.202, 1.27, 21.786], [6.69, 9.81, 18.179], [8.969, 4.529, 19.652], [3.842, 8.484, 18.075], [0.553, 4.833, 20.034], [9.686, 8.305, 23.481], [9.293, 8.363, 19.747], [3.328, 4.806, 23.657], [4.786, 10.352, 17.851], [3.157, 4.848, 20.024], [2.712, 10.124, 21.834], [7.874, 2.851, 20.257], [2.311, 9.884, 18.109], [5.378, 6.757, 14.98], [5.215, 10.067, 21.258], [0.96, 1.305, 24.554], [9.094, 1.257, 19.631], [2.663, 6.723, 18.118], [0.7, 8.315, 20.6], [9.696, 2.93, 18.498], [1.999, 3.051, 23.705], [0.959, 8.299, 24.552], [7.735, 9.913, 20.015], [1.592, 10.15, 19.978], [2.775, 3.057, 21.844], [0.752, 5.173, 16.952], [7.302, 1.266, 18.259], [6.696, 10.338, 13.489], [6.12, 4.724, 14.4], [4.776, 7.87, 16.436], [5.398, 4.444, 12.051], [8.284, 8.538, 15.75], [7.352, 3.328, 16.346], [7.184, 7.716, 14.576], [7.188, 9.951, 16.224], [7.044, 8.074, 12.271], [9.698, 7.129, 15.87], [5.679, 8.063, 18.92], [5.72, 3.023, 18.536], [2.753, 3.134, 18.056], [10.591, 7.201, 18.526], [9.326, 9.418, 14.626], [6.511, 1.37, 15.267], [8.851, 5.495, 17.833], [4.826, 2.164, 16.652], [10.398, 2.951, 16.207], [9.887, 6.206, 14.286], [3.434, 5.759, 15.342], [6.932, 5.984, 16.322], [2.708, 7.365, 12.134]]}, "run_times": ["melt and quench of 2 cells with the learned potential PET-MAD, 64 runs (167 atoms): 3,600 to 5,682 s each on 4 vCPUs (AMD EPYC).", "r²SCAN relaxation, 127 runs (167 atoms): 162 to 1,112 s each on 16 vCPUs (AMD EPYC, Intel Xeon).", "HSE06 single point, 4 runs (167 atoms): 688 to 862 s each on 16 vCPUs (AMD EPYC, Intel Xeon)."]}